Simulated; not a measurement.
{"material": "amorphous SiO₂/largely crystalline HfO₂ with an oxide layer of 75% Sm and 25% Al", "family": "dipole layers between amorphous silica and largely crystalline hafnia", "design": {"dopant": "Sm", "codopant": "Al", "share": 25}, "added_cations_1e14_per_cm2": {"Al": 1.81, "Sm": 5.44}, "method": "Learned potentials made this structure. NEP89 quenched the two films, and PET-MAD relaxed them, and then, with every mass set to 25 u, melted the middle of the stack at 5000 K, held it at 3200 K for 4.5 ps, cooled it to 1400 K in 9 ps and then to 100 K, and relaxed it. r²SCAN in our DFT code at 500 eV (PAW, Γ point, dipole correction) then relaxed it for up to 12 steps, towards 0.12 eV/Å. Atoms tagged 0 stayed where the potentials put them, and those tagged 2 moved as one body. The undoped stacks' and crystalline oxides' values were calculated beforehand in our DFT code, with the same PAW files. A threshold shift is the vacuum step of a blank, which is the same stack with a layer of HfO₂, less this stack's. The learned potential is poor for open 4f shells, so it melted Y in place of Sm, and only the DFT relaxation tells the two apart. There Sm is trivalent, with its 4f electrons held in the core, so their levels are left out of the gap.", "check_against_measurements": "This method missed its check: for six elements, differences between mean shifts were 0.32 V off, where 0.25 was allowed and predicting no change gives 0.44. That supports a large change's direction, and not its size. The other quantities are unchecked. Measured with Al alone, in other stacks: +40 mV for each 10¹⁴/cm² (Suarez-Segovia et al., IEEE Electron Device Letters), and +0.12 V for 0.56 nm of its oxide (Zheng et al., IEEE Transactions on Electron Devices, 2022). No measured shift was compared for Sm.", "limits": "There is no silicon channel, gate metal or fixed charge, and the layer was put at the interface by hand. The potentials have no explicit long-range electrostatics. PET-MAD's energies favour large dipoles more than r²SCAN's do, so it probably exaggerates differences between layers. The slab's free faces can set its gap. The melt's height is fixed by an assumed volume for each oxide, which the added thickness mostly repeats.", "note": "This is one small glass. Its step scatters from glass to glass by 0.6 to 1.2 V, depending on the layer, so only the mean of many is a prediction. A state's shares are as our DFT code divides it among the atoms, and another division would give other shares.", "caution": "Some of these results are doubtful; see the notes after them.", "zero_of_the_shifts": "The blank only adds HfO₂ to HfO₂, which should shift nothing, yet its vacuum step lies 0.26 ± 0.05 V from that of the stack with no layer, for an unknown cause. So the zero of these shifts is unsure by about that much, and those from the blank were mostly more negative than the measured ones.", "threshold_shift_of_all_cells_V": {"mean": -0.41, "standard_error": 0.08, "cells": 128, "mean_from_the_stack_with_no_layer": -0.145}, "r2SCAN": {"vacuum_step_hafnia_less_silica_eV": -0.928, "slab_gap_eV": 4.274, "highest_filled_state_shares": {"O": 0.94, "Si": 0.0, "Hf": 0.05, "Sm": 0.01, "Al": 0.0}, "lowest_empty_state_shares": {"O": 0.39, "Si": 0.0, "Hf": 0.61, "Sm": 0.0, "Al": 0.0}, "threshold_shift_V": -0.424, "largest_force_left_eV_per_angstrom": 0.058, "dopants": {"Al": {"effective_coordination_number": 3.95, "oxygen_bond_angstrom": 1.764, "share_of_its_oxygens_on_Si": 0.25, "share_of_its_oxygens_on_Hf": 0.38}, "Sm": {"effective_coordination_number": 4.99, "oxygen_bond_angstrom": 2.295, "share_of_its_oxygens_on_Si": 0.1, "share_of_its_oxygens_on_Hf": 0.71}}, "Si_O_Si_bridges": 46, "oxygens_on_one_Si": 4, "O_O_bonds": 0}, "structure_from_the_learned_potentials": {"cell_angstrom": [10.5, 10.5, 29.0], "elements": "O O O O Si O O Si O Si O Si O O O O O Si Si O O Si Si Si O Si O O O Si O O O Si Si O O O Si O Si O O Si O Si O O Si O O O O O Si O O O O O O Si O Si Si O O O Si O O Si O O Hf O O O O O Hf O Hf Hf O O O Hf Hf O Hf Hf O O Hf Hf O O O O O O O O O Hf O O Hf Hf O O O O O O O Hf O O O Hf Hf Hf O Hf Hf O O O Hf O O O Hf O O O Hf O Hf O Hf O O O O O Sm O Sm O Sm Al O O O O O Sm O Sm Al Sm", "tags": "11101010110011101010101001111111010100000111000000000001100111001111000111221212221211212222211111112212122121221211212111211122221221122111212211111111111111111111", "positions_angstrom": [[0.943, 4.02, 13.126], [8.045, 8.363, 9.739], [3.138, 9.07, 9.197], [5.884, 2.443, 5.524], [3.257, 1.43, 11.416], [0.564, 1.267, 5.439], [6.972, 1.661, 12.012], [8.22, 1.629, 8.324], [8.633, 5.935, 9.398], [2.952, 6.022, 10.209], [4.979, 0.571, 7.29], [3.121, 4.092, 7.707], [6.789, 9.515, 11.728], [10.061, 0.265, 11.902], [0.229, 1.447, 16.255], [8.508, 2.124, 5.285], [2.083, 0.335, 11.559], [9.2, 8.319, 5.902], [1.638, 8.447, 9.021], [8.0, 7.351, 5.296], [5.694, 0.783, 9.93], [5.835, 0.018, 8.543], [7.905, 8.335, 11.374], [1.862, 1.843, 8.802], [3.276, 1.653, 5.656], [4.354, 8.025, 8.971], [8.442, 2.023, 9.871], [3.207, 4.884, 9.105], [9.624, 5.392, 11.763], [9.876, 4.267, 12.917], [7.42, 4.159, 11.006], [3.618, 2.586, 16.209], [7.012, 6.582, 7.573], [8.231, 5.568, 10.926], [3.934, 6.487, 6.194], [1.7, 6.977, 9.757], [9.583, 1.3, 7.521], [5.411, 6.386, 5.5], [4.66, 1.943, 6.474], [0.157, 7.94, 5.252], [6.974, 6.236, 5.971], [0.617, 9.421, 9.81], [3.16, 1.888, 9.83], [8.017, 2.662, 11.298], [1.915, 0.639, 7.71], [9.534, 1.0, 5.918], [1.792, 3.168, 7.839], [2.84, 7.321, 5.335], [8.152, 7.243, 8.533], [7.395, 0.229, 8.136], [2.162, 9.77, 5.449], [4.149, 7.168, 7.636], [7.429, 4.682, 5.653], [3.195, 5.057, 6.419], [1.643, 8.293, 5.832], [3.2, 4.74, 14.162], [2.712, 5.344, 11.645], [9.048, 9.944, 5.65], [7.467, 2.858, 7.566], [7.363, 6.78, 11.616], [4.297, 6.974, 10.214], [6.044, 0.452, 11.48], [4.41, 3.12, 7.563], [1.981, 0.748, 6.065], [2.52, 4.229, 12.813], [0.614, 1.58, 9.795], [5.651, 8.933, 8.777], [3.057, 2.752, 12.353], [7.337, 3.072, 5.958], [9.196, 7.953, 7.505], [1.437, 8.235, 7.429], [0.659, 0.262, 10.761], [7.328, 8.657, 19.922], [0.324, 8.587, 20.016], [2.118, 0.489, 23.32], [0.366, 6.887, 23.744], [3.894, 6.762, 16.261], [2.122, 9.735, 21.735], [5.527, 0.729, 17.833], [5.619, 9.743, 21.732], [9.117, 0.49, 23.318], [5.618, 7.216, 21.933], [9.085, 9.982, 19.659], [5.618, 0.492, 23.316], [7.362, 3.669, 20.001], [7.544, 2.078, 16.364], [5.618, 1.966, 21.926], [4.109, 4.645, 15.944], [7.369, 8.329, 22.216], [7.369, 4.447, 23.689], [5.618, 5.742, 23.321], [0.37, 3.075, 22.218], [3.87, 4.446, 23.692], [0.469, 7.226, 15.832], [7.32, 7.686, 17.813], [0.398, 1.921, 18.227], [7.187, 0.725, 19.876], [6.965, 9.306, 16.299], [9.229, 9.427, 14.596], [2.243, 8.279, 17.959], [0.368, 4.445, 23.689], [9.119, 7.211, 21.923], [5.318, 8.669, 18.015], [7.371, 6.889, 23.743], [5.947, 6.263, 18.529], [7.369, 3.079, 22.215], [2.118, 7.208, 21.93], [8.009, 6.586, 16.268], [3.867, 8.327, 22.22], [7.281, 2.158, 18.387], [7.369, 9.697, 23.691], [0.367, 9.695, 23.686], [5.58, 3.292, 18.15], [2.118, 1.958, 21.928], [2.228, 0.616, 17.77], [3.772, 5.927, 20.123], [3.866, 6.888, 23.748], [5.406, 4.668, 19.632], [9.12, 1.961, 21.928], [0.485, 0.534, 19.694], [3.89, 3.242, 20.083], [2.216, 4.56, 19.626], [3.868, 3.078, 22.217], [3.97, 7.086, 18.386], [5.937, 4.598, 15.528], [2.154, 9.807, 19.5], [2.118, 5.738, 23.321], [5.618, 4.494, 21.734], [3.868, 1.638, 23.744], [3.87, 9.696, 23.693], [3.818, 2.069, 18.24], [7.367, 1.64, 23.741], [9.116, 9.739, 21.733], [3.856, 8.559, 20.076], [5.549, 9.984, 19.664], [9.119, 4.488, 21.732], [0.368, 1.636, 23.747], [0.309, 3.303, 20.102], [9.284, 4.707, 19.612], [8.668, 6.419, 18.841], [9.118, 5.741, 23.315], [9.054, 3.58, 17.969], [0.369, 8.324, 22.215], [2.121, 4.487, 21.736], [3.539, 5.021, 17.969], [3.811, 0.59, 19.756], [9.197, 4.853, 14.267], [9.231, 8.343, 12.335], [9.19, 7.218, 14.608], [2.008, 3.101, 18.25], [0.112, 7.384, 18.038], [9.062, 8.955, 17.869], [2.247, 0.958, 15.479], [10.274, 9.676, 13.242], [0.643, 5.678, 19.21], [1.35, 9.687, 14.149], [9.009, 0.994, 18.287], [3.861, 9.896, 15.745], [9.199, 2.89, 12.388], [8.727, 0.214, 16.183], [4.55, 0.664, 12.083], [7.926, 4.249, 15.971], [5.357, 9.872, 16.639], [2.423, 8.152, 15.514]]}, "structure_after_r2SCAN": {"cell_angstrom": [10.5, 10.5, 29.0], "elements": "O O O O Si O O Si O Si O Si O O O O O Si Si O O Si Si Si O Si O O O Si O O O Si Si O O O Si O Si O O Si O Si O O Si O O O O O Si O O O O O O Si O Si Si O O O Si O O Si O O Hf O O O O O Hf O Hf Hf O O O Hf Hf O Hf Hf O O Hf Hf O O O O O O O O O Hf O O Hf Hf O O O O O O O Hf O O O Hf Hf Hf O Hf Hf O O O Hf O O O Hf O O O Hf O Hf O Hf O O O O O Sm O Sm O Sm Al O O O O O Sm O Sm Al Sm", "tags": "11101010110011101010101001111111010100000111000000000001100111001111000111221212221211212222211111112212122121221211212111211122221221122111212211111111111111111111", "positions_angstrom": [[0.721, 3.961, 13.026], [7.901, 8.38, 9.66], [3.101, 9.075, 9.213], [5.884, 2.443, 5.524], [3.105, 1.465, 11.466], [0.564, 1.267, 5.439], [6.832, 1.625, 12.008], [8.22, 1.629, 8.324], [8.602, 5.948, 9.424], [2.885, 6.022, 10.196], [4.979, 0.571, 7.29], [3.121, 4.092, 7.707], [6.551, 9.465, 11.656], [9.795, 0.252, 11.739], [-0.675, 1.389, 16.161], [8.508, 2.124, 5.285], [1.881, 0.43, 11.657], [9.2, 8.319, 5.902], [1.603, 8.463, 9.022], [8.0, 7.351, 5.296], [5.629, 0.813, 9.901], [5.835, 0.018, 8.543], [7.65, 8.299, 11.256], [1.862, 1.843, 8.802], [3.276, 1.653, 5.656], [4.312, 8.028, 8.976], [8.38, 2.007, 9.872], [3.188, 4.886, 9.101], [9.378, 5.407, 11.836], [9.649, 4.228, 12.928], [7.269, 4.119, 10.947], [2.835, 2.495, 16.121], [7.012, 6.582, 7.573], [8.058, 5.54, 10.896], [3.934, 6.487, 6.194], [1.644, 6.983, 9.734], [9.583, 1.3, 7.521], [5.411, 6.386, 5.5], [4.66, 1.943, 6.474], [0.157, 7.94, 5.252], [6.974, 6.236, 5.971], [0.583, 9.44, 9.797], [3.108, 1.875, 9.871], [7.872, 2.624, 11.27], [1.915, 0.639, 7.71], [9.534, 1.0, 5.918], [1.792, 3.168, 7.839], [2.84, 7.321, 5.335], [8.152, 7.243, 8.533], [7.395, 0.229, 8.136], [2.162, 9.77, 5.449], [4.149, 7.168, 7.636], [7.429, 4.682, 5.653], [3.195, 5.057, 6.419], [1.643, 8.293, 5.832], [2.802, 4.844, 14.173], [2.553, 5.339, 11.61], [9.048, 9.944, 5.65], [7.467, 2.858, 7.566], [7.106, 6.741, 11.506], [4.231, 6.975, 10.221], [5.88, 0.443, 11.453], [4.41, 3.12, 7.563], [1.981, 0.748, 6.065], [2.3, 4.246, 12.79], [0.576, 1.592, 9.756], [5.601, 8.945, 8.782], [2.945, 2.805, 12.372], [7.337, 3.072, 5.958], [9.196, 7.953, 7.505], [1.437, 8.235, 7.429], [0.526, 0.286, 10.743], [6.429, 8.474, 19.826], [-0.582, 8.401, 19.902], [1.192, 0.283, 23.225], [-0.561, 6.682, 23.65], [3.278, 6.598, 16.288], [1.195, 9.53, 21.641], [4.682, 0.561, 17.74], [4.693, 9.537, 21.638], [8.191, 0.285, 23.223], [4.692, 7.01, 21.838], [8.208, 9.803, 19.574], [4.692, 0.287, 23.222], [6.446, 3.474, 19.893], [6.652, 1.916, 16.284], [4.692, 1.76, 21.832], [3.546, 4.495, 16.012], [6.443, 8.124, 22.121], [6.443, 4.242, 23.595], [4.692, 5.537, 23.226], [-0.556, 2.87, 22.123], [2.943, 4.241, 23.598], [-0.244, 7.154, 15.571], [6.453, 7.472, 17.762], [-0.502, 1.778, 18.168], [6.279, 0.562, 19.805], [6.079, 9.02, 16.128], [8.5, 9.439, 14.292], [1.4, 8.1, 17.854], [-0.558, 4.24, 23.595], [8.193, 7.005, 21.829], [4.471, 8.518, 17.957], [6.445, 6.684, 23.648], [5.074, 6.092, 18.498], [6.443, 2.874, 22.121], [1.192, 7.003, 21.835], [7.481, 6.457, 16.287], [2.941, 8.122, 22.125], [6.37, 1.983, 18.302], [6.442, 9.492, 23.596], [-0.559, 9.489, 23.592], [4.663, 3.157, 18.016], [1.192, 1.753, 21.834], [1.324, 0.462, 17.674], [2.871, 5.746, 20.084], [2.94, 6.683, 23.653], [4.491, 4.492, 19.552], [8.193, 1.756, 21.834], [-0.4, 0.35, 19.602], [2.981, 3.044, 19.98], [1.323, 4.393, 19.542], [2.942, 2.873, 22.123], [3.103, 6.943, 18.357], [5.367, 4.549, 15.517], [1.251, 9.612, 19.39], [1.192, 5.533, 23.227], [4.692, 4.288, 21.64], [2.941, 1.433, 23.649], [2.943, 9.491, 23.598], [2.916, 1.894, 18.153], [6.441, 1.434, 23.647], [8.19, 9.533, 21.638], [2.957, 8.382, 19.996], [4.665, 9.816, 19.59], [8.193, 4.282, 21.637], [-0.558, 1.431, 23.653], [-0.587, 3.097, 20.014], [8.39, 4.529, 19.556], [7.743, 6.236, 18.847], [8.192, 5.536, 23.221], [8.234, 3.391, 17.913], [-0.557, 8.119, 22.12], [1.194, 4.282, 21.642], [2.683, 4.872, 17.935], [2.913, 0.401, 19.641], [8.889, 4.721, 14.253], [8.991, 8.27, 12.144], [8.438, 7.143, 14.404], [1.126, 2.95, 18.135], [-0.786, 7.166, 17.81], [8.148, 8.812, 17.786], [1.401, 0.864, 15.359], [9.733, 9.634, 13.081], [-0.271, 5.464, 19.106], [0.721, 9.586, 14.001], [8.116, 0.844, 18.234], [3.059, 9.757, 15.669], [9.029, 2.844, 12.367], [7.841, 0.036, 16.052], [4.396, 0.652, 12.058], [7.397, 4.025, 15.846], [4.531, 9.68, 16.569], [1.814, 7.898, 15.235]]}, "notes_on_the_results": {"known_limit": "Where our DFT code holds a lanthanide's 4f shell in the core, it uses pslibrary's PAW files with an added f projector. That projector was set by agreement with VASP, so a repeat in VASP isn't wholly independent. "}, "run_times": ["melt and quench of 2 cells with the learned potential PET-MAD, 64 runs (164 atoms): 2,030 to 4,439 s each on 4 vCPUs (AMD EPYC, Intel Xeon).", "r²SCAN relaxation in our DFT code, 128 runs (164 atoms): 111 to 1,265 s each on 16 vCPUs (AMD EPYC, Intel Xeon).", "HSE06 single point in our DFT code, 4 runs (164 atoms): 467 to 897 s each on 16 vCPUs (AMD EPYC, Intel Xeon)."]}